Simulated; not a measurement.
{"what": "Modifying a surface, as before an etch: added F, on bare Ag(111)", "coverage": "1 F atom in the cell, which is 1.2 per nm², or 1/12 for each (1×1) cell of the unreconstructed face", "series": "The coverage changes, through 1, 3, 4, 6, 9, 12, 18 and 24 in the cell.", "method": "Plane-wave PAW DFT in our DFT code, with a smooth cutoff centred on 570 eV, a shifted 4×4 mesh, a dipole correction, and Gaussian smearing of 0.2 eV, extrapolated to zero. Slabs and gases were relaxed in r²SCAN+rVV10. RPBE and rev-vdW-DF2 are single points on the r²SCAN+rVV10 structures and lattice, and of those only rev-vdW-DF2 has dispersion. The cell keeps the untreated lattice, so a modified layer can be strained. Energies have no zero-point, thermal or spin–orbit terms, and none is a barrier. Each slab's energy had a search for lower electronic states, spin-polarised ones included. Each gas is the lowest of a few shapes, in each functional's own lowest spin, which needn't be the measured ground state.", "starting_surface": "Ag₆₀, over 86.3 Å². The slab was cut from the bulk crystal, with 5 atomic layers. The lowest 2 are held at the bulk's places.", "search": "Basin hopping with short anneals, on the learned potentials PET-MAD-XS and PET-MAD-S (1.6), which have no spin, tried 7,049 structures, with the added atoms on the surface, in its bonds and beneath it. The lowest structures with other added elements were also tried here, first on a learned potential. The surface's own atoms could move, but none was added or lost. A structure didn't count if a molecule had come off, if two like added atoms had bonded, if one lay among the held atoms, or if it stood over 6 Å above the starting top. DFT calculated 5 of them and relaxed 5, with PET-MAD-S choosing the optimiser's steps. DFT ranked them without spin, apart from the few that had a search for lower states. The lowest in this cell needn't be the real surface's form, nor one that it can reach.", "known_errors": "This kind's check against measurements passed for structures, and missed for energies and levels. In r²SCAN+rVV10, 25 bond lengths of adatoms on metals, Si and Ge were off by a mean 1.3% (0.03 Å), and the commonest site was right in all 30 layers, though for I on Ni(100) the lowest structure was a rebuilt one, and not the measured overlayer. It overbound H, O, Cl and I on metals by a mean 12% of the bond to the free atom (0.41 eV in 14 cases, against a mark of 8%), and by 28% in the four with a halogen. On those 14, rev-vdW-DF2 erred by 12% and RPBE by 5%. They take the lowest calculated coverage, which can be below the measured one. In r²SCAN+rVV10, eight changes of a work function, ionisation energy or electron affinity were off by a mean 38% (0.51 eV, against a mark of 25%), and 11 of 12 measured signs were right. The largest error was 87% (2.6 eV), for O on diamond, where the search found a rebuilt layer that the real surface needn't have. Against nine measured enthalpies of reactions among main-group gases, the bare electronic energies were off by a mean 2% (0.16 eV) in r²SCAN+rVV10, 8% in RPBE, 5% in rev-vdW-DF2 and 2% in HSE06. Against four of tungsten's fluorides, which also lack spin–orbit coupling, r²SCAN+rVV10 overbound by a mean 7% (0.9 eV). Removal energies haven't been checked against measurements, and aren't etch rates. They can jump by several eV between coverages, with how well the hole heals. Of about 1,600 whose remaining atoms another calculation also reached, a fifth were over 10% lower with the rest in its lowest known form. RPBE's removal energies can be far below the others'. In one test each on Si, TiN and HfO₂, relaxing the slabs in RPBE at its own volume raised them by 1, 5 and 19% (up to 0.65 eV), which closed under a fifth of that difference. A second search, twice as hard and from another seed, ended over 0.05 eV a cell above or below the first in 3 of 78 plain overlayers, and in 33 of 76 rebuilt layers. Those 33 differed by a median 3% of the mean reaction energy (0.04 eV), and four by over 10%. On the same structures and one k-point, VASP differed from our DFT code by a mean 0.7% in both 173 reaction energies (0.01 eV) and 100 removal energies (0.03 eV). ", "lowest_structure_in_r²SCAN+rVV10": "The added atoms lie on the surface, and break none of its back bonds.", "reaction_energies_eV (negative is downhill)": [{"reaction": "1/2 F₂(g) → F(surface)", "mean_from_the_starting_surface": {"r²SCAN+rVV10": -2.92, "RPBE": -2.24, "rev-vdW-DF2": -2.55}, "methods_on_its_sign": "they agree"}, {"reaction": "F(g) → F(surface)", "mean_from_the_starting_surface": {"r²SCAN+rVV10": -3.78, "RPBE": -3.21, "rev-vdW-DF2": -3.73}, "methods_on_its_sign": "they agree"}, {"reaction": "HF(g) → F(surface) + 1/2 H₂(g)", "mean_from_the_starting_surface": {"r²SCAN+rVV10": -0.11, "RPBE": 0.46, "rev-vdW-DF2": 0.16}, "methods_on_its_sign": "they disagree"}], "taking_off_an_atom": {"about": "The energy to take one atom of the surface into the gas, alone or with ligands from within 5 Å. PET-MAD-S ranked up to 12 unlike atoms that have enough within that reach, mostly with only their own and the nearest others, and DFT relaxed what the easiest of those left behind. That had no further search, so each value is an upper bound on its reaction's energy in this cell. A lone atom was taken from a modified site. Bonds and moves are net changes, since a like atom can drop into the hole. Only these products were tried.", "from_this_surface": [{"leaves_as": "Ag(g)", "its_unpaired_electrons_in_r²SCAN+rVV10": 1, "energy_eV": {"r²SCAN+rVV10": 3.8, "RPBE": 2.28, "rev-vdW-DF2": 3.27}, "methods_on_the_sign": "they agree", "bonds_cut": {"Ag–Ag": 9, "Ag–F": 1}, "atoms_tried": 1, "largest_move_of_the_rest_Å": 0.96}], "from_the_starting_surface": [{"leaves_as": "Ag(g)", "its_unpaired_electrons_in_r²SCAN+rVV10": 1, "energy_eV": {"r²SCAN+rVV10": 3.88, "RPBE": 2.57, "rev-vdW-DF2": 3.41}, "methods_on_the_sign": "they agree", "bonds_cut": {"Ag–Ag": 9}, "atoms_tried": 1, "largest_move_of_the_rest_Å": 0.06}]}, "the_modified_layer": {"about": "All in r²SCAN+rVV10, as means over each group. For the surface's own atoms, two numbers are the values before and after the modification. Bonds are judged by distance. A back bond joins two of the starting surface's atoms, other than H and terminal groups, and counts as broken once it's 25% longer or another atom has gone into it. ICOHP (more negative for a stronger covalent bond, and not a bond energy) and the bond order ICOBI come from our DFT code's own, still provisional projection, and compare only between bonds of the same elements. Bader's charges are left out where their basins are in doubt. Löwdin's depend on the projection, and show only trends.", "added_atoms": [{"atoms": "1 F, bonded to 3 Ag, in an fcc hollow", "height_over_those_Å": 1.47, "Bader_charge_e": -0.72, "Löwdin_charge_e": -0.69, "F–Ag": {"length_Å": 2.294, "ICOHP_eV": -0.8, "ICOBI": 0.11}}], "lowest_and_highest_added_atom_over_the_starting_top_Å": [1.49, 1.49], "mean_distance_to_the_nearest_like_added_atom_Å": {"F": 9.99}, "the_surface's_atoms": [{"atoms": "3 Ag, bonded to 1 F of the added atoms", "rise_Å": 0.02, "Bader_charge_e": [-0.02, 0.17], "change_of_Löwdin_charge_e": 0.17, "back_bonds_an_atom": {"before": 9.0, "kept": 9.0}, "kept_back_bonds": {"to": "Ag", "length_Å": [2.881, 2.908], "ICOHP_eV": [-0.62, -0.57], "ICOBI": [0.099, 0.092]}}], "broken_back_bonds_in_the_cell": 0}, "levels_eV": {"work_function_before_and_after": {"r²SCAN+rVV10": [4.5, 4.85], "RPBE": [4.26, 4.6], "rev-vdW-DF2": [4.74, 5.08]}, "its_change": {"r²SCAN+rVV10": 0.34, "RPBE": 0.34, "rev-vdW-DF2": 0.34}}, "other_structures": {"others_that_r²SCAN+rVV10_relaxed_to_within_0.01_to_0.2_eV_a_cell": 3, "some_with_other_sites_or_bonds (which needn't be the next lowest)": [{"r²SCAN+rVV10_energy_above_this_one_eV_a_cell": 0.03, "added_atoms": "1 F bonded to 3 Ag, in an hcp hollow. Broken bonds of the surface's own: 0."}, {"r²SCAN+rVV10_energy_above_this_one_eV_a_cell": 0.06, "added_atoms": "1 F bonded to 3 Ag. Broken bonds of the surface's own: 20. New ones: 20."}]}, "structure": {"about": "Relaxed in r²SCAN+rVV10, in Cartesian Å, and without its 36 deepest atoms.", "cell": [[9.985, 0.0, 0.0], [-4.993, 8.648, 0.0], [0.0, 0.0, 29.0]], "added": ["F 2.48 1.41 12.88"], "others": ["Ag -3.39 8.54 11.41", "Ag 4.24 1.41 11.41", "Ag 1.60 2.93 11.41", "Ag 4.13 7.17 11.38", "Ag 6.64 5.72 11.38", "Ag 6.66 2.86 11.38", "Ag 1.65 5.76 11.38", "Ag 1.66 8.61 11.38", "Ag -0.87 4.30 11.38", "Ag 4.16 4.32 11.37", "Ag 9.11 1.41 11.36", "Ag -0.84 7.16 11.36", "Ag -1.69 8.63 9.06", "Ag 0.83 1.41 9.06", "Ag 3.31 2.85 9.06", "Ag 5.82 7.19 9.06", "Ag 0.82 4.28 9.06", "Ag 5.79 1.41 9.06", "Ag 5.81 4.29 9.03", "Ag 3.31 5.73 9.03", "Ag 8.31 2.85 9.03", "Ag 3.32 8.62 9.03", "Ag 0.82 7.18 9.03", "Ag -1.68 5.74 9.03"]}, "run_times": ["r²SCAN+rVV10 relaxation of the starting surface in our DFT code, with other functionals' single points (60 atoms): 1,035 s on 16 vCPUs (AMD EPYC).", "r²SCAN+rVV10 relaxations of a gas in our DFT code, with other functionals' single points, 5 runs (1 to 2 atoms): 29 to 1,851 s each on 8 vCPUs (AMD EPYC).", "relaxations with the treatment undone, on the learned potential PET-MAD-S (1.6): 17 s on 32 vCPUs (AMD EPYC 9755).", "r²SCAN+rVV10 relaxations of the surfaces that products leave behind, in our DFT code, with other functionals' single points, 2 runs (59 to 60 atoms): 580 to 675 s each on 32 vCPUs (AMD EPYC).", "basin hopping on the learned potentials PET-MAD-XS and PET-MAD-S (1.6), 2 runs (61 atoms): 544 to 650 s each on 16 vCPUs (Intel Xeon).", "r²SCAN+rVV10 relaxations of a coverage's candidates in our DFT code, with other functionals' single points (61 atoms): 3,187 s on 32 vCPUs (AMD EPYC 9755).", "relaxations with a learned potential, and not DFT (61 atoms): 1 s on one shared H100."]}